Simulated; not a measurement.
{"formula": "RbOs2O6", "space_group": "Fd-3m", "property": "sound speeds, the Debye temperature, and rough estimates of the thermal conductivity", "method": {"name": "Christoffel's equation for sound, starting from the crystal as relaxed in r²SCAN+rVV10", "program": "dft", "run_in": "r²SCAN+rVV10", "by_quantity": ["Debye temperature, longitudinal speed of sound, transverse speed of sound: r²SCAN+rVV10, from the elastic constants"], "in_general": "The elastic constants, from strained cells in the ground state's own method, give the speeds and the Debye temperature. Cahill's model gives the conductivity of a glass, and Slack's formula a rough one for the crystal, with no scattering calculated and the anharmonicity guessed from Poisson's ratio. In our test on 51 measured crystals, with r²SCAN's elastic constants, Slack's was typically off by a factor of 2.6, either way. The ground state's own program gives the stresses. Our own scripts fit the elastic constants to them, and apply the published formulas.", "caveats": ["The ground state's runs didn't search the filling of the open d or f shell, so a state of lower energy, perhaps with a gap, may have been missed."]}, "structure": {"origin_choice": 2, "cell": {"a": 10.081}, "sites": [["Rb", "8a", 0.125, 0.125, 0.125], ["Os", "16d", 0.5, 0.5, 0.5], ["O", "48f", 0.4333, 0.125, 0.125]], "relaxed_in": "r²SCAN+rVV10", "starting_structure": "a measured one from the Crystallography Open Database"}, "values": {"longitudinal_sound_speed_of_a_polycrystal_in_km/s": 5.88, "shear_sound_speed_of_a_polycrystal_in_km/s": 3.42, "Debye_mean_of_the_sound_speeds_in_km/s": 3.79, "highest_sound_speed_in_any_direction_in_km/s": 6.01, "lowest_sound_speed_in_any_direction_in_km/s": 3.18, "acoustic_impedance_of_a_polycrystal_in_MRayl": 42.8, "Debye_temperature_from_the_elastic_constants_in_K": 465, "least_lattice_thermal_conductivity_at_300_K_by_Cahill's_model_in_W/(m_K)": 1.04, "lattice_thermal_conductivity_at_300_K_by_Slack's_formula_in_W/(m_K)": null}, "notes_on_the_results": {"notes": ["Sound, from the elastic constants by the DFT code's r²SCAN+rVV10: in a polycrystal 5.88 km/s lengthwise and 3.42 in shear, from a bulk modulus of 138 GPa, a shear modulus of 85.0 GPa and a density of 7.29 g/cm³. Its acoustic impedance is 42.8 MRayl.", "The three waves' speeds in km/s are 5.69, 3.59 and 3.59 along a. Over all directions they range from 3.18 to 6.01.", "Debye temperature: 465 K, from a mean speed of 3.79 km/s, which is over the single crystal's directions and weights the slowest waves most.", "Cahill's model gives 1.04 W/(m K) at 300 K for the conductivity that its lattice would have as a glass, which is roughly the least that it could have.", "In r²SCAN+rVV10 it is a metal, whose electrons carry and scatter heat, so Slack's estimate is left out."]}, "run_times": {"this_calculation": ["r²SCAN+rVV10 relaxation in a fixed cell for the elastic constants (36 atoms, 700 k-points, spin-polarised, 10 steps): 28 min on 32 vCPUs (Intel Xeon).", "r²SCAN+rVV10 relaxation in a fixed cell for the elastic constants, 4 runs (36 atoms, 700 k-points, spin-polarised): from 12 min (6 steps) to 2.5 h (11 steps) on 16 vCPUs (Intel Xeon), summing to 5.6 h.", "Together these used 105 vCPU-hours."]}}